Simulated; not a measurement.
{"formula": "Rb2KGa3F12", "space_group": "R-3m", "property": "effective masses", "method": {"name": "r²SCAN without spin–orbit coupling or phonons, as the bare bands' conductivity masses, averaged over each edge's carriers at 300 K", "program": "The DFT code and BoltzTraP2 26.3.1", "known_error": "We have no test on bands as narrow as its holes', whose masses depend strongly on the functional, and whose real carriers often hop as small polarons, while in our tests the electrons' masses of 12 semiconductors were 8% off HSE06's."}, "notes": ["A carrier's mass is the harmonic mean over directions.", "The distance to the next band is the least at one k-point, among the states within 0.1 eV of the edge.", "Coordinates of k are in the reciprocal axes of the conventional cell.", "The remaining notes are on the crystal's structure and ground state.", "The gap of a halide in r²SCAN is typically 25 to 35% too narrow, by our tests."], "structure": {"cell": {"a": 7.342, "c": 17.722}, "sites": [["Rb", "6c", 0, 0, 0.3836], ["K", "3a", 0, 0, 0], ["Ga", "9d", 0.5, 0, 0.5], ["F", "18h", 0.1275, 0.8725, 0.1518], ["F", "18h", 0.1449, 0.8551, 0.7319]], "relaxed_in": "r²SCAN", "starting_structure": "a calculated one from the Alexandria database"}, "values": {"electron_mass_mₑ": 0.57, "electron_masses_by_direction_mₑ": {"in the ab plane": 0.54, "along c": 0.63}, "electron_density_of_states_mass_mₑ": 0.56, "effective_density_of_conduction_states_at_300_K_per_cm3": 1.1e+19, "conduction_bottom_at": "Γ", "distance_to_the_next_conduction_band_eV": 3.38, "hole_mass_mₑ": 28, "hole_masses_by_direction_mₑ": {"in the ab plane": 25, "along c": 36}, "hole_density_of_states_mass_mₑ": 44, "effective_density_of_valence_states_at_300_K_per_cm3": 7.4e+21, "valence_top_at": "zone-boundary point k = (0, 0.5, 1)", "distance_to_the_next_valence_band_eV": 0.0}, "ground_state": {"method": "r²SCAN", "program": "dft", "energy_above_hull_meV_per_atom": 5, "magnetic_order": "none"}, "run_times": {"this_property": ["r²SCAN single point with band energies, 2 runs (18 atoms, 50 k-points): 8 s (bands at 1 k-point) and 12 s (bands at 32 k-points) on 4 vCPUs.", "r²SCAN single point with band energies, 4 runs (18 atoms, 50 k-points): from 12 s (bands at 113 k-points) to 19 s (bands at 320 k-points) on 16 vCPUs, summing to 66 s.", "BoltzTraP2, band interpolation and Boltzmann transport (18 atoms, 12 bands, 298 irreducible k-points): 6 s on 4 vCPUs (Intel Xeon).", "Together these used 19 vCPU-minutes."]}}